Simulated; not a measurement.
{"step": "NiCp(NO)* → Ni(NO)* + (Cp)*", "covered_by": "Ni*, 24 in the cell, or 22.9 a nm²", "abbreviations": {"Cp": "cyclopentadienyl, C5H5"}, "face": "δ-Ni₂Si(100)", "about": "Part of a network of reactions for the thermal atomic layer deposition of Ni2Si on itself. The slab was cut from the crystal at rev-vdW-DF2's lattice (a = 5.016, b = 3.715, c = 7.040 Å), and is 6.9 Å thick, with its lowest 44% of atoms held and Ni outermost. In rev-vdW-DF2 it had the lowest surface energy, by only 1 to 3%, of 57 endings of 9 low-index faces that aren't polar, each in its smallest cell, at chemical potentials midway between those of the film's equilibria with its two neighbouring solids. In rev-vdW-DF2's tests of this slab with Cl, CO and an adatom, a finer k-mesh than the energies' moved an energy of adsorption by up to 0.007 eV (0.5%), a wider cell (where the site was the same) by 0.009 eV (0.7%), and more held layers by 0.07 eV (5.0%), where the percentages are of those energies' mean size. The film is taken to be this form of the crystal, though it may grow in another, or be amorphous.", "method": "Plane-wave PAW DFT in our DFT code. rev-vdW-DF2 made the structures and vibrations, from starts that learned potentials proposed, and r²SCAN+rVV10, optB88-vdW and RPBE are single points on those structures. optB88-vdW is close kin to rev-vdW-DF2, so their agreement shows little. RPBE has no dispersion, so it binds large fragments too weakly, to the slab and to each other. A star marks what is adsorbed. Energies are electronic, with no zero-point energy unless they say so. PET-MAD ran with D3 dispersion. The slab is Ni48Si24, with its lowest 32 atoms held, in a cell of 1.05 nm² by 25 Å, with a dipole correction. Its k-mesh is 2×2 shifted for structures and 3×3 for energies, which are extrapolated from a Gaussian smearing of 0.2 eV. Each energy had a search for lower electronic states. rev-vdW-DF2's also tested for a magnet, and the other methods have spin only where it found one. In a bond or a structure the slab's atoms are marked (s) and the layer's (l), and z is from the slab's highest atom under the layer alone. Atoms count as bonded within 1.22 times the sum of their covalent radii plus 0.1 Å, and hollows of different stacking aren't told apart. Wavenumbers are with the slab held still, so by the reduced mass the stretch of a bond to one of its atoms is too low, by up to about half where that atom is much the lighter. The layer is held still too, so the stretch of a heavy atom's bond to one of its light atoms can be several times too low. The layer serves as the surface. Its atoms stay near their places in the lowest arrangement found in which all touch the slab, and none of the slab's moves by over about 1.8 Å. Each energy is taken against that layer alone. Whatever the equation names is added to the whole layer. Whether such a layer would form, or last at a process's temperature, isn't tested here. Each reactant and product is at its lowest found, in a cell of its own with the whole layer. But NiCp(NO)* was sought by landing the free molecule, so a lower form may lie behind a barrier. A path may pass through such a form, and the values still count from the given one.", "the_layer_alone_in_rev-vdW-DF2": {"copies_by_their_bonds": {"Ni to 1 Ni": 8, "Ni to 3 Ni and 2 Si": 4, "Ni to 3 Ni": 4, "Ni to 1 Ni and 1 Si": 4, "Ni to 4 Ni and 1 Si": 4}, "contacts_of_bonding_length_between_copies": {"Ni–Ni": 72}}, "search": "The learned potential PET-MAD began 32 scans, and refined the lowest. DFT tried 3 of its lowest paths, and a lower one may exist. Moves between sites are taken to be faster than the step.", "known_errors": ["Against 15 barriers of small molecules on Ru, Rh, Ir and NiAl, derived from measurements (three are those of functionals that match molecular beams, one of them RPBE), the mean absolute error was 0.41 eV (46% of the mean size) in rev-vdW-DF2, 0.50 (55%) in r²SCAN+rVV10, 0.35 (39%) in optB88-vdW and 0.16 (18%) in RPBE. On average rev-vdW-DF2 put the 7 from the gas 0.56 eV (77%) too low, the 5 splittings on the surface 0.29 eV (31%) too low and the 3 recombinations 0.28 eV (22%) too high. In rev-vdW-DF2, 29 differences between them of over 0.2 eV (0.87 on average) were 58% off, and 86% had the right sign. So rev-vdW-DF2 missed our pass mark (0.2 eV and 25%, with differences under 50% off and 85% right in sign). RPBE met it. Trends between faces are barely tested. No measured case had a halogen, a precursor or a large ligand, or was on Mo or a silicide.", "In all 26 whole reactions that were checked against tabulated enthalpies (of metal halides, carbonyls and RuO₄), all four methods put the way from the gaseous precursor to the film too far uphill, by a mean 1.6 to 1.9 eV a molecule (47% to 57% of the mean size). Their spread doesn't show this error, and how it's shared among the steps is unknown.", "That check is of clean faces. Among spectators only two values were checked, water's binding among O on Ru and CO's barrier to burning among O on Rh (with 0.44 of a layer, against the measured 0.5), and the mean absolute error was 0.18 eV (20% of the mean size) in rev-vdW-DF2, 0.33 (37%) in r²SCAN+rVV10, 0.18 (21%) in optB88-vdW and 0.27 (30%) in RPBE. These are too few for a pass.", "A lower arrangement may exist. A fragment that is no step's reactant has seldom had such a start.", "Of 161 random states and tops on covered faces, a search twice as long from another seed found one lower by over 0.1 eV for 29 (18%), by 1.12 eV at most, and only a higher one for 25. It found one for 1 of the 2 that had none.", "In 14 random cases with no spin in the narrower cells, VASP's r²SCAN+rVV10 gave the saddles' heights over their two ends within 0.008 eV of this program's on average (1.0% of their mean size), and 0.04 eV at worst."], "outcome": "The top is a saddle that was converged on DFT's forces, with a negative curvature along its mode. DFT relaxations from its two sides gave the structures before and after it. Those could stop at 0.05 eV/Å, so either may be a shelf and no true minimum.", "top_above_the_reactants_eV": {"covered": {"rev-vdW-DF2": 0.18, "r²SCAN+rVV10": 0.27, "optB88-vdW": 0.14, "RPBE": 0.14, "range": "0.13 eV, 71% of their mean size (0.13 eV without RPBE)"}, "clean": {"rev-vdW-DF2": 1.08, "r²SCAN+rVV10": 1.2, "optB88-vdW": 1.05, "RPBE": 1.0}}, "top_above_the_free_molecule_eV": {"covered": {"rev-vdW-DF2": -3.61, "r²SCAN+rVV10": -3.74, "optB88-vdW": -3.59, "RPBE": -1.69, "range": "2.05 eV, 65% of their mean size (0.15 eV without RPBE)", "signs": "agree"}, "clean": {"rev-vdW-DF2": -1.85, "r²SCAN+rVV10": -2.07, "optB88-vdW": -1.82, "RPBE": -0.34}}, "rise_of_the_top_from_the_clean_face_eV": {"rev-vdW-DF2": -1.76, "r²SCAN+rVV10": -1.67, "optB88-vdW": -1.77, "RPBE": -1.35, "range": "0.42 eV, 26% of their mean size (0.10 eV without RPBE)", "signs": "agree"}, "rates": {"about": "By transition-state theory, at kT/h over the highest in free energy of the top and the two sides, with no tunnelling, diffusion or count of equivalent paths. Where two fragments meet, a constant is per site, and is to be multiplied by both coverages. The adsorbate's atoms vibrate harmonically on a rigid slab, with imaginary modes and those under 50 cm⁻¹ raised to that, which understates the entropy of what is loosely bound. They leave out the layer's own vibrations and the entropy of its arrangements. The products apart have no energy here, so no rise to them is counted.", "°C": [200, 300, 400], "forward": {"rev-vdW-DF2_zero_point_change_to_the_top_eV": -0.03, "rev-vdW-DF2_prefactor_over_the_top_at_300_°C_per_s": "6.4e+12", "log10_rate_constant_per_s": {"rev-vdW-DF2": [11.1, 11.5, 11.7], "r²SCAN+rVV10": [10.2, 10.7, 11.0], "optB88-vdW": [11.5, 11.8, 12.0], "RPBE": [11.6, 11.8, 12.0], "range": [1.4, 1.1, 1.0], "range_without_RPBE": [1.3, 1.1, 1.0]}}, "from_the_gas": {"about": "Of an ideal gas that is trapped at every collision, and then either leaves or takes this step, on 15 sites a nm².", "collisions_per_site_and_s_at_10_Pa": [6500.0, 5900.0, 5500.0], "log10_chance_per_collision": {"rev-vdW-DF2": [0.0, 0.0, 0.0], "r²SCAN+rVV10": [0.0, 0.0, 0.0], "optB88-vdW": [0.0, 0.0, 0.0], "RPBE": [0.0, 0.0, 0.0], "range": [0.0, 0.0, 0.0], "range_without_RPBE": [0.0, 0.0, 0.0]}}}, "in_rev-vdW-DF2": {"apart": {"NiCp(NO)*": "Ni to 5 Ni; C to 1 Ni (×2); C to 2 Ni; N to 2 Ni"}, "along_the_path": {"before": {"eV_against_the_top_on_the_structures_mesh": -0.02, "parting_Ni1–C2_Å": 2.15, "bonded": "Ni to 5 Ni; C to 1 Ni (×4); N to 2 Ni"}, "top": {"eV_against_the_top_on_the_structures_mesh": 0.0, "parting_Ni1–C2_Å": 2.28, "bonded": "Ni to 6 Ni; C to 1 Ni (×4); N to 2 Ni"}, "after": {"eV_against_the_top_on_the_structures_mesh": -0.11, "parting_Ni1–C2_Å": 2.85, "bonded": "Ni to 7 Ni; C to 1 Ni (×5); N to 2 Ni"}}, "at_the_top": {"bonds_to_the_slab_Å": {"Ni1–Ni(l)": [2.38, 2.42, 2.44, 2.48, 2.49, 2.77], "C2–Ni(l)": [2.01], "C4–Ni(l)": [2.09], "C8–Ni(l)": [2.04], "C10–Ni(l)": [2.07], "N12–Ni(l)": [1.83, 1.84]}, "own_bonds_Å": {"Ni1–C2": 2.28, "C2–C4": 1.46, "C4–C6": 1.44, "C6–C8": 1.44, "C2–C10": 1.48, "C8–C10": 1.43, "Ni1–N12": 1.84, "N12–O13": 1.22}, "bader_charge_e": -0.62, "bader_charges_e": {"Ni1": 0.29, "C2": -0.17, "C4": -0.1, "C6": -0.1, "C8": -0.1, "C10": -0.1, "N12": -0.2, "O13": -0.42}, "work_function_eV": {"the_layer_alone": 4.95, "with_it": 4.62}, "moment_of_the_cell_μB": {"the_layer_alone": 10.81, "with_it": 8.32}, "wavenumbers_cm-1": "12 94 112 135 148 161 177 195 231 305 328 407 445 474 549 563 643 745 751 771 777 845 847 918 940 999 1010 1033 1187 1243 1283 1346 1352 1441 2799 2976 3106 3106 3118", "structure_Å": "Ni1 0.00 0.00 2.89; C2 0.28 -1.96 4.03; H3 0.37 -1.00 4.59; C4 1.43 -2.85 3.90; H5 2.47 -2.54 4.01; C6 0.98 -4.21 4.07; H7 1.65 -5.04 4.34; C8 -0.44 -4.20 4.31; H9 -1.01 -5.05 4.68; C10 -0.89 -2.84 4.23; H11 -1.86 -2.49 4.58; N12 -1.30 1.17 3.47; O13 -1.66 1.41 4.61; Ni(l) 0.05 0.18 0.48; Ni(l) 2.15 -0.28 1.69; Ni(l) -0.60 2.31 2.20; Ni(l) -1.51 -1.59 1.20; Ni(l) 0.73 -2.11 2.07; Ni(l) -2.17 0.59 1.96; Ni(l) -1.02 -3.78 2.39"}}, "doubts": ["Some of these results are doubtful; see the notes after them."], "notes_on_the_results": {"doubts": ["NiCp(NO)* has a moment in r²SCAN+rVV10 that differs from rev-vdW-DF2's by over 2 μB, so that energy may include the slab's own magnetism.", "NiCp(NO)* on the clean face has a ring that lies on the slab, and holds its Ni by only one carbon, so it's well on the way to splitting.", "On a rigid slab the saddle has no imaginary mode, so its lowest one is left out of the rates.", "The top has a moment in r²SCAN+rVV10 that differs from rev-vdW-DF2's by over 2 μB, so that energy may include the slab's own magnetism.", "The layer alone has a moment in r²SCAN+rVV10 that differs from rev-vdW-DF2's by over 2 μB, so that energy may include the slab's own magnetism."]}, "run_times": ["a search for a fragment's layers with the learned potential PET-MAD (97 atoms): 2,556 s on 16 vCPUs (AMD EPYC).", "anneals by molecular dynamics, and relaxations with a learned potential, and not DFT (96 atoms): 114 s on one shared H100.", "relaxations with a learned potential, and not DFT (96 atoms): 1 s on one shared H100.", "rev-vdW-DF2 relaxation of a slab in our DFT code, 5 runs (96 atoms): 186 to 462 s each on 16 vCPUs (AMD EPYC).", "rev-vdW-DF2 single point on a slab in our DFT code, with a search for lower electronic states, 3 runs (96 atoms): 377 to 910 s each on 16 vCPUs (AMD EPYC, Intel Xeon).", "a search for a fragment's poses with the learned potential PET-MAD (109 atoms): 1,272 s on 16 vCPUs (Intel Xeon).", "a search for a step's saddles with the learned potential PET-MAD (109 atoms): 1,553 s on 16 vCPUs (AMD EPYC).", "rev-vdW-DF2 search for a saddle and its ends in our DFT code, with the learned potential PET-MAD choosing the steps (109 atoms): 2,136 s on 16 vCPUs (Intel Xeon).", "r²SCAN+rVV10 single point on a slab in our DFT code, with a search for lower electronic states (96 atoms): 1,243 s on 16 vCPUs (Intel Xeon).", "optB88-vdW single point on a slab in our DFT code, with a search for lower electronic states (96 atoms): 943 s on 16 vCPUs (Intel Xeon).", "RPBE single point on a slab in our DFT code, with a search for lower electronic states (96 atoms): 274 s on 16 vCPUs (AMD EPYC).", "rev-vdW-DF2 single point on a slab in our DFT code, with a search for lower electronic states (109 atoms): 157 s on 32 vCPUs (AMD EPYC).", "r²SCAN+rVV10 single point on a slab in our DFT code, with a search for lower electronic states (109 atoms): 2,410 s on 32 vCPUs (Intel Xeon).", "optB88-vdW single point on a slab in our DFT code, with a search for lower electronic states (109 atoms): 164 s on 32 vCPUs (AMD EPYC).", "RPBE single point on a slab in our DFT code, with a search for lower electronic states (109 atoms): 249 s on 32 vCPUs (AMD EPYC).", "rev-vdW-DF2 force constants of an adsorbate by finite differences in our DFT code, 3 runs (109 atoms): 1,040 to 1,535 s each on 16 vCPUs (AMD EPYC, Intel Xeon)."]}